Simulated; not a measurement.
{"formula": "AgCuS", "space_group": "Cmcm", "property": "infrared spectrum", "method": {"name": "r²SCAN, from the harmonic vibrations at Γ and the Born charges", "program": "dft", "known_error": "In our tests of r²SCAN on 200 measured infrared and Raman lines of 41 crystals, half of the frequencies were within 1.6% and nine in ten within 7%, soft ones worst, but no intensity was compared with a measurement."}, "notes": ["By symmetry, the optical modes are 2Ag + 2B1g + 2B3g, seen in Raman spectra alone; 3B1u + 3B2u + 2B3u, seen in infrared spectra alone; and Au, seen in neither.", "Only a few kinds of bond are examined in naming a mode's motion, so it may also stretch others.", "The lines are at their harmonic, transverse frequencies. Stability away from Γ wasn't calculated. Intensities are areas, averaged over directions and for a mole of the formula as it's written. A relative one has the largest as 100, and is null where symmetry forbids the line. Brackets give the direction of the field that is absorbed. Only the main shares of the kinetic energy are given.", "The remaining notes are on the crystal's structure and ground state.", "r²SCAN puts Cu's and Ag's filled d levels too high, so such a compound's gap is typically 0.6 to 1.1 eV too narrow, and can close."], "structure": {"cell": {"a": 3.93, "b": 6.767, "c": 8.273}, "sites": [["Ag", "4a", 0, 0, 0], ["Cu", "4c", 0, 0.4708, 0.25], ["S", "4c", 0, 0.8072, 0.25]], "relaxed_in": "r²SCAN", "starting_structure": "a measured one from the Crystallography Open Database"}, "values": {"infrared_active_lines": 8, "strongest_line_cm-1": 288, "its_intensity_km_per_mol": 153, "total_intensity_km_per_mol": 318, "highest_polar_longitudinal_frequency_cm-1": 311, "lines": [{"frequency_cm-1": 35, "symmetry": "B1u (∥ c)", "relative_intensity": 2, "raman_active": false, "kinetic_energy": "Ag 96%"}, {"frequency_cm-1": 50, "symmetry": "Au", "relative_intensity": null, "raman_active": false, "kinetic_energy": "Ag 100%"}, {"frequency_cm-1": 53, "symmetry": "B1g", "relative_intensity": null, "raman_active": true, "kinetic_energy": "Cu 64%, S 36%"}, {"frequency_cm-1": 65, "symmetry": "B2u (∥ b)", "relative_intensity": 3, "raman_active": false, "kinetic_energy": "Ag 62%, Cu 30%"}, {"frequency_cm-1": 66, "symmetry": "B3u (∥ a)", "relative_intensity": 4, "raman_active": false, "kinetic_energy": "Ag 47%, Cu 32%, S 21%"}, {"frequency_cm-1": 73, "symmetry": "Ag", "relative_intensity": null, "raman_active": true, "kinetic_energy": "Cu 81%, S 19%"}, {"frequency_cm-1": 91, "symmetry": "B3g", "relative_intensity": null, "raman_active": true, "kinetic_energy": "Cu 100%"}, {"frequency_cm-1": 115, "symmetry": "B1u (∥ c)", "relative_intensity": 0, "raman_active": false, "kinetic_energy": "Cu 67%, Ag 26%"}, {"frequency_cm-1": 155, "symmetry": "B2u (∥ b)", "relative_intensity": 10, "raman_active": false, "kinetic_energy": "Ag 71%, Cu 26%"}, {"frequency_cm-1": 263, "symmetry": "B1g", "relative_intensity": null, "raman_active": true, "kinetic_energy": "S 64%, Cu 36%", "motion": "stretches Cu–S"}, {"frequency_cm-1": 265, "symmetry": "B3u (∥ a)", "relative_intensity": 59, "raman_active": false, "kinetic_energy": "S 63%, Cu 37%", "motion": "stretches Cu–S"}, {"frequency_cm-1": 270, "symmetry": "Ag", "relative_intensity": null, "raman_active": true, "kinetic_energy": "S 81%, Cu 19%", "motion": "stretches Cu–S"}, {"frequency_cm-1": 271, "symmetry": "B3g", "relative_intensity": null, "raman_active": true, "kinetic_energy": "S 100%"}, {"frequency_cm-1": 288, "symmetry": "B2u (∥ b)", "relative_intensity": 100, "raman_active": false, "kinetic_energy": "S 74%", "motion": "stretches Cu–S"}, {"frequency_cm-1": 303, "symmetry": "B1u (∥ c)", "relative_intensity": 29, "raman_active": false, "kinetic_energy": "S 74%, Ag 26%"}]}, "ground_state": {"method": "r²SCAN", "program": "dft", "energy_above_hull_meV_per_atom": 17, "magnetic_order": "none"}, "notes_on_the_results": {"notes": ["The Born charges, as means over directions and each element's atoms, are 0.79 for Ag, 0.83 for Cu and −1.61 for S. A line's dipole needn't follow from the mean Born charges, since their principal values run from 0.49 to 1.08 for Ag, from 0.05 to 1.34 for Cu and from −2.14 to −1.11 for S.", "The remaining notes are on the crystal's structure and ground state.", "The crystal's relaxation began in space group Cmc2_1 with 6 atoms in the primitive cell, and ended within 0.03 Å of the higher symmetry of space group Cmcm."]}, "run_times": {"this_property": ["r²SCAN DFPT Γ-point phonons, permittivity and Born charges with their ground state (6 atoms, 384 k-points, further k-points of its own for the field's response): 91 s on 16 vCPUs (AMD EPYC)."]}}